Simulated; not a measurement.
{"formula": "Y2ScZr", "space_group": "P4mm", "property": "Bader charges", "method": {"name": "r²SCAN, with Bader's analysis of the density", "program": "our DFT code", "known_error": "In our tests on over 100 crystals, our DFT code's and VASP's mean charges of an element differed by 0.01 e in the median, and by about 0.3 e at most, in perchlorates, where our DFT code's match a calculation with all the electrons."}, "notes": ["Sites are numbered by element in the order of the structure's list, and are given only where an element's atoms differ by 0.05 e or more.", "A Bader charge is not an oxidation state: in a salt it's usually smaller, and in an alloy it also counts how the atoms share the space.", "Our own script averages the atoms' charges, and gives any maximum of the density on a bond between two like atoms of a non-metal or metalloid to those atoms.", "Electrons between the atoms, as in an electride, count as an atom's unless the density has a maximum there."], "caution": "The crystal's structure or ground state is in some doubt; see the notes after the results.", "values": {"mean_charges_e": {"Y": 0.32, "Sc": 0.64, "Zr": -1.28}, "charges_of_unlike_sites_e": {"Y1": 0.68, "Y2": -0.04}, "mean_basin_volumes_Å3": {"Y": 28.3, "Sc": 20.0, "Zr": 36.7}}, "structure": {"cell": {"a": 3.397, "c": 9.819}, "sites": [["Y", "1a", 0, 0, 0], ["Y", "1b", 0.5, 0.5, 0.2841], ["Sc", "1a", 0, 0, 0.5442], ["Zr", "1b", 0.5, 0.5, 0.7571]], "relaxed_in": "r²SCAN", "starting_structure": "a calculated one from the Alexandria database"}, "ground_state": {"method": "r²SCAN", "program": "our DFT code", "energy_above_hull_meV_per_atom": 124, "magnetic_order": "antiferromagnetic"}, "notes_on_the_results": {"notes": ["The remaining notes are on the crystal's structure and ground state.", "DFT often gives a metal weak moments that the real one lacks, so this one's may not be real.", "In its magnetic order, a distortion strains the crystal by up to 0.2%, which is averaged out in the structure that is given."]}, "run_times": {"this_property": ["Our DFT code, r²SCAN single point with Bader charges, 2 runs (8 atoms, 1,024 k-points, spin-polarised): 2.5 to 4.4 min each on 16 vCPUs (Intel Xeon)."]}}